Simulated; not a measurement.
{"formula": "RuAsTe", "space_group": "P2_1/c", "property": "relaxed structure and formation energy", "method": {"name": "r²SCAN", "program": "dft", "known_error": "On compounds other than oxides and halides in our tests, it missed measured formation enthalpies by 0.06 eV per atom and volumes by 1.6% on average. Its competing phases and elements may have used any of our builds. Put on one zero, their energies agreed within 0.13 meV per atom in nine of ten, but about one magnetic run in fifty ended in another state."}, "notes": ["A learned potential took the relaxation's first steps, and DFT finished it. No distortion of lower symmetry was looked for, except any that an order of spins or orbitals brings, so the crystal may be unstable against one.", "The values with spin–orbit coupling rest on a further run, with no atom moved. All the others leave it out.", "The hull is built from a list of measured and predicted phases of these elements, in the same method. Most of those were relaxed by a learned potential and then loosely by DFT, which in a few left the potential's cell as it was.", "In our tests the cohesive energies of 22 transition metals missed by 0.4 eV per atom on average, and a compound carries its elements' errors in proportion.", "A crystal with this formula and space group has been made, but this one began from another, predicted structure, and needn't have the same arrangement of atoms."], "caution": "Some of these results are doubtful; see the notes after them.", "values": {"formation_energy_eV_per_atom": -0.339, "energy_above_hull_meV_per_atom": 136, "cohesive_energy_eV_per_atom": 4.15, "band_gap_eV": 0.31, "gap_is_direct": false, "least_direct_gap_eV": 0.72, "density_g_per_cm3": 8.44, "volume_Å3_per_atom": 19.92, "magnetic_order": "none", "formation_energy_with_spin_orbit_eV_per_atom": -0.333, "band_gap_with_spin_orbit_eV": 0.32, "least_direct_gap_with_spin_orbit_eV": 0.72, "dimensions_of_bonding": 3, "is_polar": false, "nearest_neighbours_Å": {"Ru–As": 2.54, "Ru–Te": 2.57}, "neighbours": {"Ru": "3 As (2 at 2.54 and 1 at 2.55 Å), 3 Te (1 at 2.57, 1 at 2.58 and 1 at 2.59 Å) and 1 Ru at 3.16 Å [RuAs₃Te₃ octahedron, angles 79 to 105°]", "As": "3 Ru (2 at 2.54 and 1 at 2.55 Å) and 1 Te at 2.70 Å", "Te": "3 Ru (1 at 2.57, 1 at 2.58 and 1 at 2.59 Å) and 1 As at 2.70 Å"}, "lowest_mixture_of_other_formulas": [{"formula": "RuAs2", "space_group": "Pnnm", "share_of_atoms": 0.5, "formation_energy_eV_per_atom": -0.451, "structure_is_from": "the Materials Project"}, {"formula": "RuTe2", "space_group": "Pnnm", "share_of_atoms": 0.5, "formation_energy_eV_per_atom": -0.398, "structure_is_from": "the Materials Project"}], "energy_above_that_mixture_meV_per_atom": 86}, "measured": ["Measured: density 8.58 g/cm³ (arsenopyrite type, 298 K, X-ray density)."], "structure": {"cell": {"a": 6.357, "b": 6.332, "c": 6.471, "beta": 113.44}, "sites": [["Ru", "4e", 0.2361, 0.0077, 0.2115], ["As", "4e", 0.3585, 0.1365, 0.6153], ["Te", "4e", 0.1629, 0.6283, 0.3144]], "relaxed_in": "r²SCAN", "before_relaxation": {"source": "a guess, made by putting other elements into a known structure and scaling its cell", "space_group": "P2_1/c", "cell": {"a": 6.374, "b": 6.327, "c": 6.494, "beta": 113.36}, "sites": [["Ru", "4e", 0.237, 0.0103, 0.2095], ["As", "4e", 0.3605, 0.1364, 0.6112], ["Te", "4e", 0.1616, 0.6296, 0.3115]]}}, "notes_on_the_results": {"notes": ["With a gap as narrow as this crystal's, r²SCAN can put the wrong valley lowest, as it does in Ge.", "Through its 3 As, Ru shares an edge with 1 Ru, and corners with 4 Ru (Ru–As–Ru 122 to 125°). That count leaves out Te.", "The formation energy is relative to hcp Ru, black As (not its usual form) and trigonal Te.", "The crystal lies 136 meV per atom above another structure of this formula, one from the Materials Project in space group P2_1/c too but with its atoms arranged differently. That structure has a formation energy of −0.475 eV per atom and 19.9 Å³ per atom, and is listed with 12 atoms in its primitive cell. On its own mesh of k-points, that structure's gap is 1.1 eV in r²SCAN.", "No moments survive from a start with parallel spins.", "The band gap is indirect, from the zone-boundary point k = (0.5, 0, 0) to Γ. The least direct gap lies at the zone-boundary point k = (0.5, 0, 0). Here k is in the reciprocal axes of the conventional cell.", "In r²SCAN, a gap as narrow as this crystal's is often half the real one, or less."]}, "run_times": {"relaxation_and_ground_state": ["The learned potential PET-MAD, first guess at the structure, which DFT may not use (12 atoms): 16 s on 4 vCPUs (AMD EPYC).", "r²SCAN single point, 4 runs (12 atoms): from 10 s (48 k-points) to 31 s (192 k-points) on 4 vCPUs (AMD EPYC), summing to 79 s.", "r²SCAN relaxation (12 atoms, 72 k-points, 7 steps): 13 s on 16 vCPUs (AMD EPYC).", "r²SCAN single point with band energies (12 atoms, 96 k-points, bands at 180 k-points): 18 s on 16 vCPUs (AMD EPYC).", "r²SCAN single point with band energies, 2 runs (12 atoms, 96 k-points): 16 s (bands at 10 k-points) and 21 s (bands at 37 k-points) on 4 vCPUs (AMD EPYC).", "r²SCAN+SOC single point with band energies (12 atoms, 48 k-points, bands at 14 k-points): 19 s on 16 vCPUs (AMD EPYC).", "Together these used 22 vCPU-minutes."]}}